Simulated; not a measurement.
{"formula": "BaYAuTe3", "space_group": "P2_1/m", "property": "phonon spectrum", "method": {"name": "harmonic phonons by finite displacements in r²SCAN+rVV10", "program": "The DFT code for the forces and phonopy 4.13 for the interpolation, with our own scripts for the force constants and sums", "known_error": "In our tests of r²SCAN on insulators without moments, the highest optical frequency at Γ, without any longitudinal shift, was typically 1.3% from the measured one (91 crystals) and the entropy at 298 K 1.2% (62), with nine in ten within about 6 and 4%, but one soft polar mode was 30% too low."}, "notes": ["The force constants are from frozen waves at 8 distinct wavevectors, on a superlattice that is at least 8 Å across.", "The LO–TO splitting is from Born charges and ε∞ found by perturbation theory with r²SCAN.", "The optical frequencies at Γ are without the shift of the longitudinal modes.", "The sums over the modes are given whether or not the crystal survives to each temperature, and leave out anharmonicity and thermal expansion.", "An instability between the calculated wavevectors could be missed, as could a weak one to a uniform strain.", "The Debye temperature is that of a Debye spectrum with the same mean frequency, and can lie far from the usual one, which rests on the sound waves.", "The dispersion's lines are in the reciprocal axes of the conventional cell, and run from Γ up to the wave that doubles the primitive cell. A point with * is interpolated, which is least sure for the lowest branches, and can make a real mode imaginary. At ζ = 0 the longitudinal modes have their shift for that direction. On a superlattice under 10 Å across, a low mode with * can be off by half or more, as one was in our test of HfVGe.", "Wavevectors q are in the reciprocal axes of the conventional cell.", "The values leave out spin–orbit coupling.", "The remaining notes are on the crystal's structure and ground state.", "Without spin–orbit coupling, a narrow gap in r²SCAN+rVV10 of a compound of Sb, Te, Hg or Tl can be too wide as well as too narrow."], "caution": "Some of these results are doubtful; see the notes after them.", "structure": {"cell": {"a": 9.077, "b": 4.457, "c": 10.056, "beta": 105.08}, "sites": [["Ba", "2e", 0.1985, 0.25, 0.256], ["Y", "2e", 0.6796, 0.25, 0.1608], ["Au", "2e", 0.0823, 0.25, 0.5861], ["Te", "2e", 0.0978, 0.25, 0.8697], ["Te", "2e", 0.5565, 0.25, 0.8421], ["Te", "2e", 0.7471, 0.25, 0.4711]], "relaxed_in": "r²SCAN+rVV10", "starting_structure": "a calculated one from the Alexandria database"}, "values": {"has_imaginary_modes": null, "highest_frequency_cm-1": 192, "optical_frequencies_at_gamma_cm-1": [7, 25, 27, 34, 38, 39, 48, 50, 57, 72, 76, 82, 82, 86, 93, 97, 102, 104, 105, 107, 108, 108, 112, 117, 118, 129, 130, 136, 136, 149, 163, 169, 180], "highest_longitudinal_frequency_at_gamma_cm-1": 192, "frequencies_at_zone_boundary_cm-1": {"q = (0, 1/2, 0)": [5, 5, 37, 37, 38, 38, 57, 57, 59, 59, 66, 66, 75, 75, 86, 86, 100, 100, 103, 103, 108, 108, 109, 109, 117, 117, 123, 123, 131, 131, 141, 141, 156, 156, 170, 170], "q = (1/2, 0, 1/2)": [5, 12, 24, 30, 34, 36, 43, 44, 49, 58, 59, 61, 68, 71, 74, 81, 83, 84, 89, 89, 101, 105, 106, 108, 112, 115, 119, 120, 134, 134, 135, 140, 151, 162, 177, 192], "q = (1/2, 0, 0)": [5, 17, 24, 26, 30, 45, 47, 47, 48, 48, 56, 61, 66, 69, 73, 74, 83, 86, 91, 101, 101, 105, 105, 113, 113, 115, 118, 118, 133, 134, 135, 135, 164, 167, 172, 187], "q = (1/2, 1/2, 0)": [6, 6, 37, 37, 38, 38, 61, 61, 63, 63, 69, 69, 78, 78, 87, 87, 91, 91, 102, 102, 105, 105, 112, 112, 121, 121, 122, 122, 130, 130, 141, 141, 154, 154, 170, 170], "q = (0, 0, 1/2)": [6, 19, 19, 20, 30, 34, 39, 39, 40, 43, 50, 50, 73, 73, 74, 82, 93, 94, 95, 102, 104, 105, 106, 108, 111, 112, 114, 123, 130, 132, 136, 136, 161, 168, 175, 184], "q = (0, 1/2, 1/2)": [8, 8, 34, 34, 38, 38, 57, 57, 61, 61, 68, 68, 73, 73, 86, 86, 99, 99, 102, 102, 105, 105, 109, 109, 121, 121, 124, 124, 129, 129, 141, 141, 154, 154, 172, 172], "q = (1/2, 1/2, 1/2)": [9, 9, 35, 35, 39, 39, 59, 59, 62, 62, 69, 69, 79, 79, 89, 89, 91, 91, 101, 101, 106, 106, 112, 112, 121, 121, 123, 123, 129, 129, 141, 141, 155, 155, 169, 169]}, "dispersion_cm-1": {"(ζ, 0, 0)": {"ζ = 0": [0, 0, 0, 7, 26, 27, 34, 38, 39, 48, 50, 57, 72, 77, 82, 83, 91, 93, 97, 102, 104, 105, 108, 108, 112, 112, 117, 122, 129, 130, 136, 136, 163, 167, 169, 186], "ζ = 1/4*": [5, 14, 18, 25, 29, 29, 34, 43, 48, 50, 53, 56, 68, 75, 78, 78, 86, 92, 96, 100, 101, 107, 109, 109, 112, 112, 118, 120, 131, 133, 135, 136, 164, 167, 170, 186], "ζ = 1/2": [5, 17, 24, 26, 30, 45, 47, 47, 48, 48, 56, 61, 66, 69, 73, 74, 83, 86, 91, 101, 101, 105, 105, 113, 113, 115, 118, 118, 133, 134, 135, 135, 164, 167, 172, 187]}, "(0, ζ, 0)": {"ζ = 0": [0, 0, 0, 10, 25, 27, 34, 38, 39, 48, 50, 57, 74, 76, 82, 83, 86, 96, 97, 102, 104, 105, 107, 108, 108, 112, 117, 118, 129, 130, 136, 149, 163, 169, 174, 180], "ζ = 1/4*": [9, 10, 29, 36, 40, 40, 43, 54, 55, 58, 63, 71, 75, 79, 80, 82, 87, 90, 96, 101, 106, 108, 112, 112, 113, 113, 115, 121, 124, 132, 144, 153, 154, 159, 170, 175], "ζ = 1/2": [5, 5, 37, 37, 38, 38, 57, 57, 59, 59, 66, 66, 75, 75, 86, 86, 100, 100, 103, 103, 108, 108, 109, 109, 117, 117, 123, 123, 131, 131, 141, 141, 156, 156, 170, 170]}, "(0, 0, ζ)": {"ζ = 0": [0, 0, 0, 7, 25, 27, 34, 38, 39, 48, 50, 57, 72, 77, 82, 83, 87, 93, 102, 104, 104, 105, 107, 108, 108, 112, 117, 122, 129, 130, 136, 136, 163, 165, 169, 190], "ζ = 1/4*": [6, 12, 14, 22, 26, 29, 33, 39, 41, 46, 47, 55, 73, 75, 79, 82, 90, 93, 101, 102, 104, 104, 106, 108, 110, 112, 115, 123, 129, 131, 136, 136, 162, 168, 171, 188], "ζ = 1/2": [6, 19, 19, 20, 30, 34, 39, 39, 40, 43, 50, 50, 73, 73, 74, 82, 93, 94, 95, 102, 104, 105, 106, 108, 111, 112, 114, 123, 130, 132, 136, 136, 161, 168, 175, 184]}}, "density_of_states": {"bin_width_cm-1": 10, "percent_of_modes": [3, 3, 2, 8, 6, 6, 6, 6, 5, 7, 12, 10, 6, 3, 4, 5, 3, 3, 1, 0]}, "mean_frequency_cm-1": 92, "mean_frequency_by_element_cm-1": {"Ba": 83, "Y": 129, "Au": 41, "Te": 99}, "debye_temperature_of_the_mean_frequency_K": 176, "widest_gap_cm-1": 0, "zero_point_energy_meV_per_atom": 17.0, "vibrational_free_energy_meV_per_atom": {"50 K": 14, "100 K": 5, "200 K": -30, "298 K": -76, "600 K": -262, "1000 K": -570}, "vibrational_entropy_J_per_K_mol_atoms": {"50 K": 12.0, "100 K": 24.6, "200 K": 40.4, "298 K": 50.0, "600 K": 67.3, "1000 K": 80.0}, "isochoric_heat_capacity_J_per_K_mol_atoms": {"50 K": 14.6, "100 K": 21.2, "200 K": 23.9, "298 K": 24.5, "600 K": 24.8, "1000 K": 24.9}, "isochoric_specific_heat_at_298_K_J_per_g_K": 0.182, "mean_on_site_force_constant_N_per_m": {"Ba": 62, "Y": 98, "Au": 31, "Te": 83}, "rms_displacement_along_one_axis_at_298_K_Å": null, "rms_displacement_along_one_axis_at_0_K_Å": null, "rms_displacement_by_axis_at_298_K_Å": null}, "ground_state": {"method": "r²SCAN+rVV10", "program": "dft", "energy_above_hull_meV_per_atom": 18, "magnetic_order": "none"}, "notes_on_the_results": {"notes": ["The mode of 5 cm⁻¹ at q = (0, 1/2, 0) is within the calculation's noise of zero, and so might be imaginary.", "The zone's boundary is listed only where a wave doubles the cell. The softest mode there has 94% of its kinetic energy on Au. Au moves furthest.", "The spectrum has no gap wider than 6 cm⁻¹.", "A mode at Γ or on the zone's boundary is too soft, beside the calculation's noise, to be sure of its frequency or that it's real, so the displacements are unsettled and may be far off, and the sums at 50 to 200 K are less sure than the rest.", "The remaining notes are on the crystal's structure and ground state.", "The crystal lies 18 meV per atom above another structure of this formula, one from Alexandria in space group Cmcm."]}, "run_times": {"this_property": ["r²SCAN+rVV10 single point, 97 runs: from 18 s (12 atoms, 192 k-points) to 2.9 min (24 atoms, 96 k-points) on 16 vCPUs (Intel Xeon), summing to 2.4 h.", "r²SCAN DFPT permittivity and Born charges with their ground state (12 atoms, 100 k-points, 432-point k-mesh for the density and further k-points of its own for the field's response): 4.0 min on 16 vCPUs (Intel Xeon).", "phonopy, phonon spectrum and thermal properties from given force constants (12 atoms): 4 s on 4 vCPUs (AMD EPYC).", "phonopy, phonon density of states from given force constants (12 atoms): 3 s on 4 vCPUs (AMD EPYC).", "phonopy, phonon dispersion from given force constants (12 atoms): 2 s on 4 vCPUs (AMD EPYC).", "Together these used 39 vCPU-hours."]}}